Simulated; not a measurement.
{"formula": "SrGaAlS4", "space_group": "P4/nbm", "property": "point defect", "of": {"defect": "F on S's site"}, "method": {"name": "r²SCAN supercell at one k-point, searched from several starting structures in PBEsol, corrected for its size, and set against HSE06's band edges", "program": "VASP 6.6.1, with our DFT code for the band edges and the permittivity, and pydefect 0.10.1 for the correction"}, "notes": ["Charges from +1 to −1 were calculated, in a supercell of 56 atoms whose images lie 11.9 Å apart. There, at one mean-value k-point, away from Γ, VASP relaxed twelve defect structures with PBEsol, and then, with r²SCAN, the best at each charge that the defect held. A relaxation stops, often at its first step in the second functional, once it is predicted to gain under 4 meV more in the first or 8 meV in the second, and that gain is counted. One that runs out of steps may have up to 50 meV left. The size correction (after Kumagai and Oba) uses a static permittivity of 7.9 to 9.5 by axis.", "The remaining notes are on the crystal's structure and ground state.", "The gap in r²SCAN is typically 20 to 30% too narrow, by our tests."], "caution": "Some of these results are doubtful; see the notes after them.", "structure": {"origin_choice": 2, "cell": {"a": 7.487, "c": 5.948}, "sites": [["Sr", "2a", 0.25, 0.25, 0], ["Ga", "2d", 0.75, 0.25, 0.5], ["Al", "2c", 0.75, 0.25, 0], ["S", "8m", 0.0873, 0.9127, 0.2445]], "relaxed_in": "r²SCAN", "starting_structure": "a calculated one, made by putting other elements into a structure from the Materials Project or the Crystallography Open Database and relaxing it with the learned potential PET-OMat"}, "values": {"host_band_gap_eV": 3.74, "stable_charges": [1, 0, -1], "transition_levels": [{"charges": "+1/0", "above_valence_band_eV": 2.8, "below_conduction_band_eV": 0.94}, {"charges": "0/-1", "above_valence_band_eV": 2.89, "below_conduction_band_eV": 0.86}], "formation_energy_with_fermi_level_at_valence_band_top_eV": {"+1": -1.08, "0": 1.72, "-1": 4.61}, "formation_energy_with_fermi_level_in_mid_gap_eV": 0.79, "growth_for_these_energies": {"favours_the_defect": "most", "chemical_potentials_from_elements_at_0_K_eV": {"F": -4.78, "S": -1.57}, "in_equilibrium_with": ["the phases into which the crystal would decompose, in its place", "elemental Ga", "solid SrAl₂S₄ from the Materials Project", "solid SrGa₂S₄ from the Materials Project", "solid AlF₃ from the Materials Project", "solid SrS from the Materials Project"]}, "unpaired_electrons": {"+1": 0, "0": 1, "-1": 0}, "capture_of_a_carrier": {"charge_before": 0, "captures": "hole", "zero_phonon_line_eV": 2.8, "relaxation_energy_eV": 1.3, "mean_phonon_energy_meV": 26, "huang_rhys_factor": null, "classical_barrier_to_nonradiative_capture_eV": 0.43, "emission_peak_if_radiative_eV": 1.5, "emission_width_at_300_K_eV": 0.64}}, "ground_state": {"method": "r²SCAN", "program": "our DFT code", "energy_above_hull_meV_per_atom": 21, "magnetic_order": "none"}, "notes_on_the_results": {"notes": ["Aligned by the mean electrostatic potential, HSE06's valence-band top lies 0.42 eV below r²SCAN's, and its conduction-band bottom 0.22 eV above r²SCAN's, whose gap is 3.11 eV with the supercell's settings. Unless it is said below, a deep level stays put while those edges move, so its depth changes by that edge's shift.", "At a charge of +1, it has 1 Al at 1.72 Å and 1 Sr at 2.75 Å, where S had 1 Al at 2.25 Å, 1 Ga at 2.30 Å and 2 Sr at 3.16 Å (of which 1 Sr is now 3.36 Å away and 1 Ga is now 3.73 Å away), and lies 0.7 Å off the site, and one Ga atom has moved 1.2 Å away from the defect's site. At a charge of 0, with one unpaired electron and 52% of the atoms' spin on one Ga, it has 1 Al at 1.74 Å and 1 Sr at 2.56 Å, where S had 1 Al at 2.25 Å, 1 Ga at 2.30 Å and 2 Sr at 3.16 Å (of which 1 Sr is now 3.43 Å away and 1 Ga is now 2.82 Å away), and lies 0.9 Å off the site. At a charge of −1, it has 1 Al at 1.75 Å and 1 Sr at 2.45 Å, where S had 1 Al at 2.25 Å, 1 Ga at 2.30 Å and 2 Sr at 3.16 Å (of which 1 Sr is now 3.43 Å away and 1 Ga is now 2.74 Å away), and lies 1.1 Å off the site.", "These energies put the crystal 21 meV per atom above its competing phases of other formulas, which is within the functional's error, so it is taken as level with them, which narrows the chemical potentials' range or fixes them.", "At a charge of 0 the defect can capture a hole from the valence-band top, which frees 2.80 eV. The atoms then move, by 12.3 amu^½ Å in mass-weighted distance, and give 1.30 eV to phonons, so the emission peaks at 1.50 eV. Of that relaxation, 0.20 eV is the correction for the cell's size, mostly for the ions' polarisation beyond it. The motion and its forces are only those within the cell. By the forces that set off that motion, the phonons' mean energy is 26 meV, and so the Huang–Rhys factor is 49. That makes the band 0.44 eV wide at half its height in the cold, and 0.64 eV at 300 K. The two states' parabolas cross 0.43 eV up, which is the classical barrier to capture without light. Any error in HSE06's gap passes into these energies. Stiff modes rule the phonons' mean energy, and far softer ones the atoms' motion, so that Huang–Rhys factor can't be trusted. In our tests in GaN, this method's emission peaks were 0.15 to 0.9 eV too low.", "F₂ is taken as no richer than at 1000 K and 1 bar, and all else is at 0 K. With the Fermi level less than 1.08 eV above the valence-band top its energy is below zero, so it would form until it had pushed the Fermi level back.", "The charge 0 is stable by only 0.04 eV, which is within this method's error, so it may not be stable at all. Only the nearest neighbours are listed, so longer bonds may be left out. HSE06 often makes so wide a gap too narrow, by a few tenths of an eV or, in the widest, by over 2 eV, so levels may lie further from one edge or both than is given, and one just inside the true gap may be missed. The edges' error also passes into the formation energies of charged states, and of those with a shallow or localised carrier."], "on_the_method": {"known_error": "Twenty donors' levels were 0.15 eV from measured ones on average, but the seven deeper than 0.1 eV were 0.4 off and the worst 1.4; formation energies were 0.5 eV off for Schottky and Frenkel pairs, nearly all in halides, and a like calculation of neutral oxygen vacancies was 0.8 eV off."}}, "run_times": {"this_property": ["Our DFT code, r²SCAN single point (14 atoms, 36 k-points): 10 s on 4 vCPUs (AMD EPYC).", "Our DFT code, HSE06 single point with band energies (14 atoms, 16 k-points, bands at 2 k-points): 41 s on 16 vCPUs (AMD EPYC).", "Our DFT code, r²SCAN single point with band energies (14 atoms, 54 k-points, bands at 4 k-points): 9 s on 4 vCPUs (AMD EPYC).", "Our DFT code, r²SCAN DFPT Γ-point phonons, permittivity and Born charges with their ground state (14 atoms, 36 k-points, further k-points of its own for the field's response): 23 s on 16 vCPUs (AMD EPYC).", "pydefect, finite-size charge corrections, 12 runs: 2 to 4 s each on 4 vCPUs, summing to 31 s.", "Its runs, timed or not, include those on the perfect crystal, and any on an element, but not those behind its hull of competing phases."]}}